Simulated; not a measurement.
{"formula": "K2Pd3Tl", "space_group": "R-3m", "property": "relaxed structure and formation energy", "method": {"name": "r²SCAN", "program": "dft", "known_error": "On alloys and other crystals with few anions or none in our tests, it missed measured formation enthalpies by 0.05 eV per atom and volumes by 1.5% on average. Its competing phases and elements may have used any of our builds. Put on one zero, their energies agreed within 0.13 meV per atom in nine of ten, but about one magnetic run in fifty ended in another state."}, "notes": ["A learned potential took the relaxation's first steps, and DFT finished it. No distortion of lower symmetry was looked for, except any that an order of spins or orbitals brings, so the crystal may be unstable against one.", "The values with spin–orbit coupling rest on a further run, with no atom moved. All the others leave it out.", "The hull is built from a list of measured and predicted phases of these elements, in the same method. Most of those were relaxed by a learned potential and then loosely by DFT, which in a few left the potential's cell as it was.", "In our tests the cohesive energies of 22 transition metals missed by 0.4 eV per atom on average, and a compound carries its elements' errors in proportion.", "Without spin–orbit coupling, which lowers free atoms of Tl, Pb, Bi and Po, the cohesive energy is too high.", "The states at the Fermi level are averaged over about 0.1 eV.", "The formation energy is relative to bcc K, fcc Pd (ferromagnetic in r²SCAN, unlike the real metal; the moments lower that metal by about 10 meV per Pd atom) and hcp Tl.", "Our list of phases has no other structure of this formula, so none was compared."], "structure": {"cell": {"a": 5.836, "c": 13.453}, "sites": [["K", "6c", 0, 0, 0.3796], ["Pd", "9d", 0.5, 0, 0.5], ["Tl", "3a", 0, 0, 0]], "relaxed_in": "r²SCAN", "before_relaxation": {"source": "a calculated one from the Alexandria database", "space_group": "R-3m", "cell": {"a": 5.896, "c": 13.656}, "sites": [["K", "6c", 0, 0, 0.3795], ["Pd", "9d", 0.5, 0, 0.5], ["Tl", "3a", 0, 0, 0]]}}, "values": {"formation_energy_eV_per_atom": -0.186, "energy_above_hull_meV_per_atom": 0, "cohesive_energy_eV_per_atom": 2.87, "band_gap_eV": 0.0, "states_at_fermi_level_per_eV_per_atom": 0.27, "unenhanced_sommerfeld_coefficient_mJ_per_K2_per_mol_of_atoms": 0.63, "density_g_per_cm3": 7.56, "volume_Å3_per_atom": 22.05, "magnetic_order": "none", "formation_energy_with_spin_orbit_eV_per_atom": -0.195, "band_gap_with_spin_orbit_eV": 0.0, "states_at_fermi_level_with_spin_orbit_per_eV_per_atom": 0.28, "dimensions_of_bonding": 3, "is_polar": false, "nearest_neighbours_Å": {"Pd–Tl": 2.8, "K–K": 3.24}, "neighbours": {"K": "4 K (1 at 3.24 and 3 at 3.59 Å), 9 Pd (3 at 3.32 and 6 at 3.34 Å) and 3 Tl at 3.43 Å", "Pd": "2 Tl at 2.80 Å, 4 Pd at 2.92 Å and 6 K (2 at 3.32 and 4 at 3.34 Å) [icosahedron]", "Tl": "6 Pd at 2.80 Å and 6 K at 3.43 Å [icosahedron]"}, "lowest_mixture_of_other_formulas": [{"formula": "Pd3Tl", "space_group": "I4/mmm", "share_of_atoms": 0.667, "formation_energy_eV_per_atom": -0.248, "structure_is_from": "the Materials Project"}, {"formula": "K", "share_of_atoms": 0.333}], "energy_above_that_mixture_meV_per_atom": -20}, "notes_on_the_results": {"notes": ["The relaxed crystal is itself among the listed phases, one from Alexandria.", "No lower state came from starting with parallel spins."]}, "run_times": {"relaxation_and_ground_state": ["The learned potential PET-MAD, first guess at the structure, which DFT may not use (6 atoms): 10 s on 4 vCPUs (Intel Xeon).", "r²SCAN single point, 5 runs (6 atoms): from 9 s (7×7×7 k-mesh, light settings) to 29 s (9×9×9 k-mesh) on 4 vCPUs (Intel Xeon), summing to 79 s.", "r²SCAN relaxation (6 atoms, 7×7×7 k-mesh, 5 steps): 18 s on 4 vCPUs (Intel Xeon).", "r²SCAN single point with band energies (6 atoms, 7×7×7 k-mesh, bands at 189 k-points): 21 s on 4 vCPUs (Intel Xeon).", "r²SCAN single point with density of states (6 atoms, 5×5×5 k-mesh, 10×10×10 k-mesh for the density of states): 15 s on 4 vCPUs (Intel Xeon).", "r²SCAN+SOC single point with density of states (6 atoms, 5×5×5 k-mesh, 10×10×10 k-mesh for the density of states): 16 s on 16 vCPUs (Intel Xeon).", "Together these used 14 vCPU-minutes."]}}